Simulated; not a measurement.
{"formula": "K2Mn(SeO4)2·2H2O", "space_group": "P-1", "property": "altermagnetism and spin splitting", "method": {"name": "r²SCAN+U (U = 1.7 eV on Mn)", "program": "dft", "known_error": "Its classing of a given order agreed with a second analysis for all 137 antiferromagnets in our tests, so it is as sure as the calculated order and structure."}, "notes": ["These values belong to the calculated collinear order, which may well not be the real one, and another order would have others.", "In the calculated order, spins are opposed in all of the Mn–Mn pairs at 5.67 Å and in none at 6.52 Å. The real crystal's pattern can be another.", "The remaining notes are on the crystal's structure and ground state.", "In our tests on oxides of divalent Mn or Ni, the gap in r²SCAN with a U was mostly too narrow, by up to 1.8 eV.", "r²SCAN+U can choose the wrong magnetic order, or give one to a crystal that really has none."], "structure": {"cell": {"a": 5.669, "b": 6.516, "c": 7.494, "alpha": 109.82, "beta": 97.27, "gamma": 105.22}, "sites": [["K", "2i", 0.2762, 0.6802, 0.2688], ["Mn", "1a", 0, 0, 0], ["H", "2i", 0.1324, -0.0163, 0.6801], ["H", "2i", 0.1478, 0.1546, 0.3976], ["Se", "2i", 0.3653, 0.6915, 0.7723], ["O", "2i", 0.0331, 1.0085, 0.2988], ["O", "2i", 0.1577, 0.7186, 0.9094], ["O", "2i", 0.269, 0.4273, 0.6091], ["O", "2i", 0.3967, 0.881, 0.6697], ["O", "2i", 0.3627, 0.2635, 0.0847]], "relaxed_in": "r²SCAN+U (U = 1.7 eV on Mn)", "starting_structure": "a measured one from the Crystallography Open Database"}, "values": {"is_altermagnet": false, "largest_spin_moment_within_a_sphere_μB": 4.27}, "ground_state": {"method": "r²SCAN+U", "program": "dft", "energy_above_hull_meV_per_atom": 0, "magnetic_order": "antiferromagnetic"}, "notes_on_the_results": {"notes": ["It isn't an altermagnet, since a translation takes one spin's atoms to the other's, which makes the two spins' bands the same at every k-point. None of the orders that were searched is one."]}}